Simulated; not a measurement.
{"material": "ZnPS₃ on PbI₂", "family": "stacked monolayers of unlike semiconductors", "design": {"first": "PbI2", "second": "ZnPS3"}, "what": "The band offsets of one monolayer on another. The barrier for an electron is the second sheet's conduction edge less the first's, and for a hole the first's valence edge less the second's. Where a sheet's two faces are of different elements, the one named last faces the other sheet. A polar sheet's free structure may be given either way up. No sheet's stability was tested. Structures are Cartesian, in Å.", "method": "The programs are VASP 6.6.1 (our patched build r9) and our DFT code, both without spin polarisation. Each free sheet is relaxed in r²SCAN+rVV10 in VASP, within its structure type, after a rough relaxation in PBEsol. Its band edges against the vacuum are from HSE06 in VASP, plus a shift by spin–orbit coupling. Its r²SCAN edges, which are given for comparison, are also VASP's, without the coupling. For PbI₂, the spin–orbit shift is the difference between HSE06's bands with and without the coupling, in our DFT code. That sheet's bands are then interpolated onto a finer k-mesh, with the help of r²SCAN's bands with the coupling, also from our DFT code. For ZnPS₃, the spin–orbit shift is from r²SCAN in VASP. A slightly strained common cell gives the spacing, the binding and the dipole that joining makes, which is added to the offsets. The stack is relaxed in r²SCAN+rVV10 in VASP, with no dipole correction, and then in our DFT code, with a dipole correction, to forces of 0.03 eV/Å. Its binding and dipole are from single points in r²SCAN+rVV10 in our DFT code, with a dipole correction and without spin–orbit coupling. The common cell stands for a twisted or incommensurate stack, on which the spacing and binding depend. The sheets' mixing of states and screening of each other are left out, as are excitons, and an alloy is one ordered cell. The check against measurements used only VASP, with spin–orbit shifts from r²SCAN, so the steps in our DFT code are untested against measurement.", "check_against_measurements": {"summary": "No barrier for electrons was scored against a measurement in this family. Five between dichalcogenides of Mo, W or Pt were missed by 0.07 eV on average (Baranowski 2017, Li 2021, Catanzaro 2023, Zhao 2024, Zhang 2025). The one that was found for another sheet, from MoS₂ into BN, is converted from two measurements for holes that disagree (Xing 2020, Huberich 2026), and the calculation is 1.3 eV under their mean. The barrier for holes failed its check, mostly through doubtful measurements that it missed by up to 2.8 eV, as from WSe₂ into SnS₂ (Zribi 2019). It was 0.4 to 0.5 eV too small into BN from three dichalcogenides (Ulstrup 2019, Sushko 2020, Magorrian 2022), and 0.4 too large from MoSe₂ into PbI₂ (Xiao 2020). From WS₂ into GaS it is 0.97 eV, against 0.58 for stoichiometric GaS and 0.92 for a sulphur-poor film (Lu 2021). The least change below is a guess from those misses. No binding energy was checked.", "properties": {"barrier for electrons": {"bar": "unchecked", "least_change_taken_as_resolved": "0.6 eV"}}, "failed": {"barrier for holes": "an error in a change of 1.12 eV, against a bar of 0.35 and 1.07 for predicting no change, mostly through three doubtful measurements among nine"}}, "caution": "Some of these results are doubtful; see the notes after them.", "first": {"name": "PbI2", "formula": "PbI2", "structure_type": "octahedra, like CdI₂", "edges_against_the_facing_vacuum_eV": {"r2SCAN": {"valence": -6.648, "conduction": -3.652}, "HSE06": {"valence": -6.923, "conduction": -3.611}, "HSE06_with_spin_orbit_shift": {"valence": -6.747, "conduction": -4.297}}, "edges_in_this_cell's_zone": ["0.29 Å⁻¹ from Γ", "Γ"], "gap_eV": 2.45, "least_direct_gap_eV": 2.702, "vacuum_rise_from_far_to_facing_side_eV": 0.0, "before_relaxing": {"symbols": ["I", "Pb", "I"], "cell": [[4.4902, 0.0, 0.0], [-2.2451, 3.888627, 0.0], [0.0, 0.0, 17.543427]], "positions": [[0.0, 2.592418, 7.0], [0.0, 0.0, 8.771713], [2.2451, 1.296209, 10.543427]]}, "relaxed": {"symbols": ["I", "Pb", "I"], "cell": [[4.564774, 0.0, 0.0], [-2.282387, 3.95321, 0.0], [0.0, 0.0, 17.767776]], "positions": [[-0.0, 2.635473, 7.0], [-0.0, 0.0, 8.883888], [2.282387, 1.317737, 10.767776]]}}, "second": {"name": "ZnPS3", "formula": "ZnPS3", "structure_type": "a honeycomb of cations around pairs of P, like FePS₃", "edges_against_the_facing_vacuum_eV": {"r2SCAN": {"valence": -6.322, "conduction": -3.535}, "HSE06": {"valence": -6.744, "conduction": -3.314}, "HSE06_with_spin_orbit_shift": {"valence": -6.748, "conduction": -3.318}}, "edges_in_this_cell's_zone": ["K", "Γ"], "gap_eV": 3.43, "least_direct_gap_eV": 3.683, "vacuum_rise_from_far_to_facing_side_eV": 0.0, "before_relaxing": {"symbols": ["Zn", "P", "S", "Zn", "P", "S", "S", "S", "S", "S"], "cell": [[6.01046, -0.0, 0.0], [-3.00523, 5.205211, 0.0], [0.0, 0.0, 17.233791]], "positions": [[-0.002636, 3.471663, 8.616895], [-0.002636, 0.001522, 7.511393], [1.977072, 0.001522, 7.0], [3.002595, 1.736592, 8.616895], [3.002595, 5.206733, 9.722397], [3.992448, 3.492256, 10.233791], [0.987218, 1.715998, 10.233791], [1.022887, 5.206733, 10.233791], [2.012741, 3.492256, 7.0], [-0.992489, 1.715998, 7.0]]}, "relaxed": {"symbols": ["Zn", "P", "S", "Zn", "P", "S", "S", "S", "S", "S"], "cell": [[5.941912, 0.0, 0.0], [-2.970956, 5.145847, 0.0], [0.0, 0.0, 17.199653]], "positions": [[-0.002606, 3.432069, 8.599826], [5.939306, 0.001505, 7.505527], [1.957733, 0.001505, 6.999999], [2.96835, 1.716787, 8.599826], [5.939306, 0.001505, 9.694125], [3.948519, 3.449649, 10.199653], [0.977563, 1.699208, 10.199653], [3.978968, 0.001505, 10.199653], [1.988181, 3.449649, 6.999999], [4.959137, 1.699208, 6.999999]]}}, "alignment": "type II, with electrons in PbI₂ and holes in ZnPS₃, 2.45 eV apart", "barriers_from_first_into_second_eV": {"electron": 0.981, "hole": -0.001}, "stack": {"principal_strains": [[-0.008, -0.008], [0.0082, 0.0082]], "spacing_A": 3.598, "rigid_binding_meV_per_A2": 10.51, "rise_of_second_sheet_by_the_dipole_eV": 0.002, "before_relaxing": {"symbols": ["I", "Pb", "I", "I", "Pb", "I", "I", "Pb", "I", "I", "Pb", "I", "I", "Pb", "I", "I", "Pb", "I", "I", "Pb", "I", "Zn", "P", "S", "Zn", "P", "S", "S", "S", "S", "S", "Zn", "P", "S", "Zn", "P", "S", "S", "S", "S", "S", "Zn", "P", "S", "Zn", "P", "S", "S", "S", "S", "S", "Zn", "P", "S", "Zn", "P", "S", "S", "S", "S", "S"], "cell": [[11.980931, 0.0, 0.0], [-5.990466, 10.37579, 0.0], [0.0, 0.0, 24.50443]], "positions": [[5.134685, 0.988171, 7.0], [7.702027, 1.482256, 8.883888], [5.990465, 3.458597, 10.767776], [4.278904, 5.434938, 7.0], [6.846246, 5.929023, 8.883888], [5.134684, 7.905364, 10.767776], [0.855781, 2.470426, 7.0], [3.423123, 2.964512, 8.883888], [1.711561, 4.940853, 10.767776], [3.423123, 9.881705, 7.0], [0.0, 0.0, 8.883888], [10.269369, 1.976341, 10.767776], [0.0, 6.917194, 7.0], [2.567342, 7.411279, 8.883888], [0.85578, 9.38762, 10.767776], [8.557808, 3.952682, 7.0], [-0.855781, 4.446767, 8.883888], [-2.567343, 6.423108, 10.767776], [-4.278904, 8.399449, 7.0], [-1.711562, 8.893535, 8.883888], [2.567342, 0.494085, 10.767776], [0.312627, 3.630114, 15.904603], [6.303093, 0.171517, 16.998902], [8.310147, 3.647836, 17.50443], [9.298325, 1.900815, 15.904603], [6.303093, 0.171517, 14.810304], [10.317201, 0.171517, 14.304776], [-1.694426, 3.647837, 14.304776], [7.291271, 1.883092, 14.304776], [-0.675551, 1.883092, 17.50443], [8.27945, 0.171516, 17.50443], [6.303092, 3.630114, 15.904603], [0.312628, 0.171517, 16.998902], [2.319681, 3.647836, 17.50443], [3.30786, 1.900815, 15.904603], [0.312628, 0.171517, 14.810304], [4.326736, 0.171517, 14.304776], [4.296039, 3.647837, 14.304776], [1.300806, 1.883092, 14.304776], [5.314914, 1.883092, 17.50443], [2.288985, 0.171516, 17.50443], [-2.682606, 8.818009, 15.904603], [3.30786, 5.359412, 16.998902], [5.314914, 8.835731, 17.50443], [6.303092, 7.08871, 15.904603], [3.30786, 5.359412, 14.810304], [7.321969, 5.359412, 14.304776], [-4.689659, 8.835732, 14.304776], [4.296038, 7.070987, 14.304776], [-3.670784, 7.070987, 17.50443], [5.284217, 5.359412, 17.50443], [3.307859, 8.818009, 15.904603], [-2.682605, 5.359412, 16.998902], [-0.675551, 8.835731, 17.50443], [0.312627, 7.08871, 15.904603], [-2.682605, 5.359412, 14.810304], [1.331503, 5.359412, 14.304776], [1.300806, 8.835732, 14.304776], [-1.694427, 7.070987, 14.304776], [2.319681, 7.070987, 17.50443], [-0.706248, 5.359412, 17.50443]]}, "relaxed": {"symbols": ["I", "Pb", "I", "I", "Pb", "I", "I", "Pb", "I", "I", "Pb", "I", "I", "Pb", "I", "I", "Pb", "I", "I", "Pb", "I", "Zn", "P", "S", "Zn", "P", "S", "S", "S", "S", "S", "Zn", "P", "S", "Zn", "P", "S", "S", "S", "S", "S", "Zn", "P", "S", "Zn", "P", "S", "S", "S", "S", "S", "Zn", "P", "S", "Zn", "P", "S", "S", "S", "S", "S"], "cell": [[11.980931, 0.0, 0.0], [-5.990466, 10.37579, 0.0], [0.0, 0.0, 24.603545]], "positions": [[5.341272, 1.054482, 7.009429], [7.901876, 1.575369, 8.914687], [6.187541, 3.53914, 10.828774], [4.457384, 5.515128, 7.010329], [7.032637, 6.004473, 8.913537], [5.340748, 7.996859, 10.821547], [1.06317, 2.55006, 7.007118], [3.62731, 3.035164, 8.913516], [1.936112, 5.015022, 10.799145], [3.615485, 9.968474, 7.008336], [0.195786, 0.077794, 8.9111], [10.474164, 2.046843, 10.820952], [0.201247, 6.99695, 7.025014], [2.772594, 7.500557, 8.911821], [1.0391, 9.49552, 10.797761], [8.762578, 4.045654, 7.007896], [-0.653526, 4.513086, 8.910365], [-2.387972, 6.478321, 10.797659], [-4.089621, 8.470671, 7.006381], [-1.528363, 8.976259, 8.910524], [2.74996, 0.571103, 10.819936], [0.217558, 3.58798, 16.011775], [6.203713, 0.138592, 17.10868], [8.200447, 3.601594, 17.57895], [9.195762, 1.858074, 15.975315], [6.209174, 0.118377, 14.918726], [10.21501, 0.122536, 14.379705], [-1.796641, 3.630244, 14.399505], [7.194577, 1.822499, 14.39509], [-0.777075, 1.835475, 17.565339], [8.176553, 0.14365, 17.604943], [6.198902, 3.587455, 15.982816], [0.210366, 0.130363, 17.058392], [2.227339, 3.59911, 17.605097], [3.205528, 1.859354, 15.977807], [0.209011, 0.13025, 14.866344], [4.244433, 0.116873, 14.402579], [4.17352, 3.610421, 14.396798], [1.191105, 1.843899, 14.378294], [5.211277, 1.848035, 17.582203], [2.18083, 0.131812, 17.564349], [-2.790202, 8.770587, 16.007998], [3.210924, 5.309255, 17.111097], [5.218202, 8.799332, 17.567579], [6.199312, 7.04595, 15.976396], [3.190237, 5.316087, 14.921039], [7.229584, 5.331039, 14.392396], [-4.789509, 8.799095, 14.376911], [4.170653, 7.019803, 14.407959], [-3.786768, 7.022681, 17.598789], [5.187747, 5.3138, 17.584003], [3.202248, 8.784395, 16.018412], [-2.797104, 5.315977, 17.103895], [-0.781097, 8.816927, 17.627596], [0.209499, 7.048134, 16.093842], [-2.781858, 5.330864, 14.913578], [1.206253, 5.325955, 14.46683], [1.203695, 8.771072, 14.467586], [-1.781799, 7.044535, 14.460091], [2.237411, 7.017477, 17.633089], [-0.831111, 5.304726, 17.626478]]}}, "notes_on_the_results": {"warnings": ["One barrier is too near zero for this method to settle the type of alignment."]}, "run_times": ["HSE06 bands of a free sheet in our DFT code, on 12×12 k-points (3 atoms): 80 s on 16 vCPUs (Intel Xeon).", "HSE06 bands of a free sheet with spin–orbit coupling in our DFT code, on 12×12 k-points (3 atoms): 552 s on 16 vCPUs (Intel Xeon).", "r²SCAN bands of a free sheet with spin–orbit coupling in our DFT code, on 24×24 k-points (3 atoms): 36 s on 16 vCPUs (Intel Xeon).", "relaxation in r²SCAN+rVV10, in our DFT code (61 atoms): 81 s on 8 vCPUs (AMD EPYC).", "single point in r²SCAN+rVV10, in our DFT code, 3 runs (21 to 61 atoms): 15 to 35 s each on 8 vCPUs (AMD EPYC)."]}